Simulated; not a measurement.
{"formula": "Gd4RhIn", "space_group": "F-43m", "property": "magnetic ground state among collinear orders", "method": {"name": "r²SCAN", "program": "dft", "known_error": "On compounds whose moments are Gd's in our tests, it told rightly whether a magnet has a net moment or is an antiferromagnet in 74 of 88, and gave a net moment to 14 of the 68 antiferromagnets. Its competing phases and elements may have used any of our builds. Put on one zero, their energies agreed within 0.13 meV per atom in nine of ten, but about one magnetic run in fifty ended in another state."}, "notes": ["The moments are spins alone, and a site's is that within a sphere whose radius is about 0.4 of its atom's shortest bond.", "A label such as Gd1 counts that element's sites, in the structure's order.", "r²SCAN can choose the wrong magnetic order in a metal."], "caution": "Some of these results are doubtful; see the notes after them.", "structure": {"cell": {"a": 13.763}, "sites": [["Gd", "16e", 0.0989, 0.0989, 0.0989], ["Gd", "24f", 0.3117, 0, 0], ["Gd", "24g", 0.5589, 0.25, 0.25], ["Rh", "16e", 0.8918, 0.8918, 0.8918], ["In", "16e", 0.3319, 0.3319, 0.3319]], "relaxed_in": "r²SCAN", "starting_structure": "a calculated one from the Open Quantum Materials Database"}, "values": {"magnetic_order": "ferrimagnetic", "kind_of_order_is_decided_in_this_method": true, "net_moment_μB_per_formula_unit": 3.46, "magnetisation_T": 0.25, "site_moments_μB": {"Gd1": [7.1, -7.11], "Gd2": [7.37, -7.44], "Gd3": [7.17, -7.17], "Rh": [0.09, -0.09], "In": [0.03, -0.11]}, "spin_polarisation_at_fermi_level_percent": -2, "list_of_orders": [{"order": "the ground state's order (spins opposed in 3/4 of the Gd1–Gd2 pairs at 3.52 Å and 1/4 of the Gd1–Gd3 pairs at 3.65 Å)", "energy_meV_per_magnetic_atom": -23}, {"order": "spins opposed in 1/4 of the Gd1–Gd2 pairs at 3.52 Å and 3/4 of the Gd1–Gd3 pairs at 3.65 Å", "energy_meV_per_magnetic_atom": -18.5}, {"order": "spins opposed in 3/4 of the Gd1–Gd2 pairs at 3.52 Å and 5/12 of the Gd1–Gd3 pairs at 3.65 Å", "energy_meV_per_magnetic_atom": -17.1}, {"order": "parallel spins", "energy_meV_per_magnetic_atom": 0}, {"order": "spins opposed in all of the Gd1–Gd2 pairs at 3.52 Å and half of the Gd1–Gd3 pairs at 3.65 Å", "energy_meV_per_magnetic_atom": 5.9}]}, "ground_state": {"method": "r²SCAN", "program": "dft", "energy_above_hull_meV_per_atom": 0}, "notes_on_the_results": {"notes": ["By their coarse meshes of k-points, the list's energies can be several meV off.", "The polarisation is averaged over about 0.1 eV, and is negative since it favours the minority spin.", "Spins are opposed in 3/4 of the Gd1–Gd2 pairs at 3.50 Å and in half of the Gd2–Gd3 pairs at 3.64 Å.", "This is the lowest state found from 67 collinear starts. The list's distances and energies, per Gd, are from rougher runs with fewer k-points, on the structure relaxed from parallel spins. With the two compared states relaxed and with the full k-points, this state lies 24 meV per Gd below parallel spins. The list leaves out further states, from −13.2 up.", "In its magnetic order, a distortion shifts atoms by up to 0.03 Å, which is averaged out in the structure that is given."]}}